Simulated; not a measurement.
{"formula": "Ra2GaHP4O14", "space_group": "P-1", "property": "electric field gradients and quadrupole couplings", "method": {"name": "r²SCAN", "program": "dft", "known_error": "In our tests on 74 crystals, 83 quadrupole couplings of various elements lay typically 10% from the measured ones, and within 25% four times in five, though small ones can be far off."}, "notes": ["The gradients are for atoms at rest. Vzz is the tensor's principal value of largest size. A coupling is the size of eQVzz/h, for the isotope's tabulated quadrupole moment Q (Stone, IAEA, INDC(NDS)-0833, 2021). A site's number counts its element's sites in the structure's order.", "We haven't compared a gradient at Ra with measurement, so the known error doesn't cover it.", "Our tests had no ²H. Where water or a CH₃, NH₃ or NH₄ group turns, a measured coupling is an average, and can be far smaller.", "The values leave out spin–orbit coupling.", "The remaining notes are on the crystal's structure and ground state.", "Nearly all the compounds of Ra from which the hull is built are copies of like elements' compounds, so a missing competing phase is likelier than usual.", "The gap in r²SCAN is typically 20 to 30% too narrow, by our tests."], "structure": {"cell": {"a": 4.83, "b": 7.819, "c": 8.642, "alpha": 108.26, "beta": 96.9, "gamma": 106}, "sites": [["Ra", "2i", 0.1639, 0.4721, 0.7409], ["Ga", "1a", 0, 0, 0], ["H", "1b", 0, 0, 0.5], ["P", "2i", 0.3699, 0.1651, 0.3726], ["P", "2i", 0.4491, 0.8217, 0.1368], ["O", "2i", 0.1478, 0.1416, 0.4833], ["O", "2i", 0.2271, 0.1293, 0.8719], ["O", "2i", 0.2503, 0.1973, 0.2151], ["O", "2i", 0.2552, 0.8434, 0.9958], ["O", "2i", 0.3376, 0.622, 0.1383], ["O", "2i", 0.3446, 0.6771, 0.5309], ["O", "2i", 0.4208, 0.9611, 0.3112]], "relaxed_in": "r²SCAN", "starting_structure": "a guess, made by putting other elements into another crystal's structure, with its cell estimated from like compounds, by learned potentials and a fit to DFT's volumes"}, "values": {"sites": {"Ra": {"Vzz_1e21_V_per_m2": 11.2, "asymmetry": 0.5}, "Ga": {"Vzz_1e21_V_per_m2": 1.15, "asymmetry": 0.56, "Vzz_axis": "at 61° to its shortest bond (to O)", "isotope": "69Ga", "quadrupole_coupling_size_MHz": 4.74, "highest_NQR_line_MHz": 2.49}, "H": {"Vzz_1e21_V_per_m2": 0.53, "asymmetry": 0.51, "isotope": "2H", "quadrupole_coupling_size_MHz": 0.037, "highest_NQR_line_MHz": 0.032}, "P1": {"Vzz_1e21_V_per_m2": 5.94, "asymmetry": 0.35}, "P2": {"Vzz_1e21_V_per_m2": 5.33, "asymmetry": 0.31}, "O1": {"Vzz_1e21_V_per_m2": 10.8, "asymmetry": 0.5, "isotope": "17O", "quadrupole_coupling_size_MHz": 6.67, "highest_NQR_line_MHz": 1.91}, "O2": {"Vzz_1e21_V_per_m2": 9.68, "asymmetry": 0.38, "isotope": "17O", "quadrupole_coupling_size_MHz": 5.99, "highest_NQR_line_MHz": 1.75}, "O3": {"Vzz_1e21_V_per_m2": 9.3, "asymmetry": 0.46, "isotope": "17O", "quadrupole_coupling_size_MHz": 5.76, "highest_NQR_line_MHz": 1.66}, "O4": {"Vzz_1e21_V_per_m2": 9.72, "asymmetry": 0.58, "isotope": "17O", "quadrupole_coupling_size_MHz": 6.02, "highest_NQR_line_MHz": 1.71}, "O5": {"Vzz_1e21_V_per_m2": 7.8, "asymmetry": 0.17, "isotope": "17O", "quadrupole_coupling_size_MHz": 4.83, "highest_NQR_line_MHz": 1.44}, "O6": {"Vzz_1e21_V_per_m2": 8.37, "asymmetry": 0.16, "isotope": "17O", "quadrupole_coupling_size_MHz": 5.18, "highest_NQR_line_MHz": 1.55}, "O7": {"Vzz_1e21_V_per_m2": 13.5, "asymmetry": 0.34, "isotope": "17O", "quadrupole_coupling_size_MHz": 8.33, "highest_NQR_line_MHz": 2.44}}}, "ground_state": {"method": "r²SCAN", "program": "dft", "energy_above_hull_meV_per_atom": 0, "magnetic_order": "none"}, "notes_on_the_results": {"notes": ["By Löwdin's projections, Ga's p orbital along the axis of Vzz holds 0.41 electrons, and the two across it 0.42 each on average. These counts move charge from anions to cations, so they compare only between sites with like neighbours, and to about 0.03 electron. In our tests an imbalance of under 0.2 electron followed the gradient poorly."]}, "run_times": {"this_property": ["r²SCAN single point with electric field gradients (22 atoms, 144 k-points): 9 s on 16 vCPUs (AMD EPYC).", "r²SCAN single point (22 atoms, 144 k-points): 15 s on 16 vCPUs (AMD EPYC).", "Together these used 6.4 vCPU-minutes."]}}